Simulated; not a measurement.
{"formula": "Cs3Cd2Br2Cl5", "space_group": "I4/mmm", "property": "spin–orbit splittings at the band edges", "method": {"name": "r²SCAN with spin–orbit coupling", "program": "dft", "known_error": "In our tests on 11 semiconductors with no atom heavier than tellurium, r²SCAN's split-off energies were typically 5% under the measured ones (in Carrier and Wei, arXiv:cond-mat/0403409), while its gaps are usually too narrow, and its spin splittings have had only one test against measurement (Sakano et al., arXiv:1205.3005)."}, "notes": ["The bands, and so the gap, were made self-consistent with spin–orbit coupling, with no atom moved.", "The crystal has an inversion, which with time reversal keeps every level twofold, so no band's spins are split.", "Coordinates of k are in the reciprocal axes of the conventional cell.", "The remaining notes are on the crystal's structure and ground state.", "The gap of a halide in r²SCAN+rVV10 is typically 25 to 35% too narrow, by our tests."], "values": {"r²SCAN_gap_without_the_coupling_eV": 2.97, "r²SCAN_gap_with_the_coupling_eV": 2.92, "valence_top_at": "zone-boundary point k = (0.5, 0.5, 0)", "conduction_bottom_at": "Γ", "valence_spin_splitting_meV": 0, "valence_spin_splitting_coefficient_α_eV_Å": 0, "conduction_spin_splitting_meV": 0, "conduction_spin_splitting_coefficient_α_eV_Å": 0}, "structure": {"cell": {"a": 5.259, "c": 27.724}, "sites": [["Cs", "2a", 0, 0, 0], ["Cs", "4e", 0, 0, 0.1773], ["Cd", "4e", 0, 0, 0.405], ["Br", "4e", 0, 0, 0.3071], ["Cl", "2b", 0, 0, 0.5], ["Cl", "8g", 0, 0.5, 0.0912]], "relaxed_in": "r²SCAN+rVV10", "starting_structure": "a calculated one from the Alexandria database"}, "ground_state": {"method": "r²SCAN+rVV10", "program": "dft", "energy_above_hull_meV_per_atom": 0, "magnetic_order": "none"}, "notes_on_the_results": {"notes": ["Without the coupling, neither edge is a threefold level that lies clear of the other bands, so no split-off energy is given."]}, "run_times": {"this_property": ["r²SCAN single point, 2 runs (12 atoms): 9 s (25 k-points) and 16 s (100 k-points) on 4 vCPUs (Intel Xeon).", "r²SCAN single point with band energies, 2 runs (12 atoms, 25 k-points): 8 s (bands at 10 k-points) and 16 s (bands at 29 k-points) on 4 vCPUs (Intel Xeon).", "r²SCAN+SOC single point with band energies (12 atoms, 25 k-points, with a search for the band edges over many further k-points): 9 s on 16 vCPUs (AMD EPYC).", "Together these used 5.7 vCPU-minutes."]}}